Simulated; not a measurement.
{"material": "amorphous B₇₄H₁₈N₈ at 2.446 g/cm³", "family": "covalent amorphous films", "design": {"base": "B", "second": "N", "second_percent": 8, "third": "H", "third_percent": 18, "fourth": null, "fourth_percent": 0, "packing": 102}, "nominal_atomic_percent": {"B": 74.0, "H": 18.0, "N": 8.0}, "method": "Learned potentials (NEPs) cooled 6 melts of about 113 atoms (starting temperature 2300 to 3400 K) at 5.1 to 21 K/ps, at the design's density. Of several coolings of each, the amorphous one of lowest energy was annealed by the learned potential PET-MAD. The amorphous ones were 6 from NEP89. r²SCAN+rVV10 then relaxed each glass's atoms at 0 K. Springs hindered gas molecules from forming while it was hot, and where there is Si they also hinder any O from bonding to C or H. The density is an input. So fast a quench leaves far more dangling bonds than a real film has, and the composition may really crystallise or unmix. VASP then calculated the cells in r²SCAN+rVV10 at one k-point, without spin. A cell counts as relaxed if no force is over 0.15 eV/Å. A learned potential proposes how the ions follow a strain or a field, and directions in which it slides are pinned. That can leave one cell's modulus a fifth too high. The moduli are Voigt's averages, an upper bound. Neighbours are counted within 0.4 Å of the sum of their covalent radii but not across four-membered rings, and their means are over the atoms other than hydrogen. The mean bond length averages each kind of bond's median, and leaves out bonds to hydrogen. The formation energy is from the elements' crystals and molecules, whose runs had their own cutoff and k-meshes, with no correction. The electrons' responses are plain r²SCAN's. The spectrum is of independent electrons on a finer mesh, with the empty bands raised by HSE06's shift. The index is at 633 nm, from ε∞ in a finite field, with that spectrum's dispersion. A defect's absorption can pull a cell's index below √ε∞.", "check_against_measurements": {"summary": "Against measurements on deposited films, at their measured densities, this method's mean error, and its root-mean-square error in a change, were: Young's modulus 15% high and 31% (9 cases, and 4 with no value); index 31% high and 76% (10 cases, and 7 with no value); dielectric constant κ 4% low and 23% (13 cases, and 1 with no value). Over amorphous materials of all sorts, they were 1% high and 2% for 50 bond lengths, and 1% high and 13% for 53 coordination numbers. The index did no better than predicting no change. No formation energy or thermal conductivity was compared.", "properties": {"Young's modulus": {"bar": "missed, with an error in a change of 31%, against a bar of 22% and 143% for predicting no change", "least_change_taken_as_resolved": "37%"}, "dielectric constant κ": {"bar": "missed, with an error in a change of 23%, against a bar of 15% and 40% for predicting no change", "least_change_taken_as_resolved": "27%"}, "mean bond length": {"bar": "missed, with an error in a change of 2.7% among films, against a bar of 2% and 22% for predicting no change", "least_change_taken_as_resolved": "4%"}, "mean coordination number": {"bar": "missed, with an error in a change of 13% (15% among films), against a bar of 10% and 69% for predicting no change", "least_change_taken_as_resolved": "17%"}}, "failed": {"refractive index": "an error in a change of 76%, against a bar of 3.5% and 18% for predicting no change"}}, "density_g_per_cm3": {"mean": 2.446, "standard_error": 0.0, "cells": 6}, "youngs_modulus_gpa": {"mean": 348.298, "standard_error": 9.929, "cells": 6}, "mean_coordination": {"mean": 5.711, "standard_error": 0.02, "cells": 6}, "mean_bond_length_angstrom": {"mean": 1.74, "standard_error": 0.003, "cells": 6}, "formation_energy_ev_per_atom": {"mean": 0.04, "standard_error": 0.007, "cells": 6}, "pressure_gpa": {"mean": 14.245, "standard_error": 0.73, "cells": 6}, "reuss_lower_bound_on_youngs_modulus_gpa": 330.548, "neighbours": {"B": {"B": {"number": 5.468, "median_distance_angstrom": 1.762}, "H": {"number": 0.162, "median_distance_angstrom": 1.198}, "N": {"number": 0.29, "median_distance_angstrom": 1.534}}, "H": {"B": {"number": 0.664, "median_distance_angstrom": 1.198}, "N": {"number": 0.484, "median_distance_angstrom": 1.025}}, "N": {"B": {"number": 2.685, "median_distance_angstrom": 1.534}, "H": {"number": 1.093, "median_distance_angstrom": 1.025}}}, "notes_on_the_results": {"remarks": ["Cell 1 gave no response to a field. Its ε∞ was very uneven or far too large, as a level in the gap can make it, and is left out.", "Cell 2 gave no response to a field. The electrons didn't reach self-consistency.", "Cell 3 gave no response to a field. The electrons didn't reach self-consistency.", "Cell 4 gave no response to a field. Its ε∞ was very uneven or far too large, as a level in the gap can make it, and is left out.", "HSE06's highest filled and lowest empty levels at Γ, which may be a defect's, lie 0.83, 0.44, 0.50, 0.58 eV apart in the cells. It puts the six levels on each side of the gap 0.55 eV further apart, on average, than r²SCAN does."]}, "run_times": ["melt and quenches on learned NEPs in LAMMPS, and an anneal on PET-MAD-S 1.6, 6 runs (112 to 114 atoms): 7,061 to 7,280 s each on 4 vCPUs (AMD EPYC).", "r²SCAN+rVV10 relaxation in VASP, 6 runs (112 to 114 atoms): 571 to 1,601 s each on 16 vCPUs (AMD EPYC, Intel Xeon).", "r²SCAN response to a field in VASP, 2 runs (112 atoms): 939 to 1,487 s each on 16 vCPUs (AMD EPYC).", "r²SCAN+rVV10 force constants in VASP, with no result: 377 s on 16 vCPUs (AMD EPYC).", "r²SCAN+rVV10 elastic constants in VASP, 6 runs (112 to 114 atoms): 494 to 1,246 s each on 16 vCPUs (AMD EPYC, Intel Xeon).", "HSE06 levels in VASP, 4 runs (112 to 114 atoms): 45 to 60 s each on 16 vCPUs (AMD EPYC, Intel Xeon).", "r²SCAN optical spectrum in VASP, 4 runs (112 to 114 atoms): 160 to 330 s each on 16 vCPUs (AMD EPYC, Intel Xeon).", "r²SCAN response to a field in VASP, with no result, 2 runs: 2,132 to 2,172 s each on 16 vCPUs (AMD EPYC, Intel Xeon).", "r²SCAN+rVV10 force constants in VASP (112 atoms): 452 s on 16 vCPUs (Intel Xeon)."]}